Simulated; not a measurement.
{"title": "Ga(C₂H₅)₃(g) → Ga(C₂H₅)₂* + C₂H₅*, at two bonded surface atoms (bare Al and bare N) on AlN(10-10)", "sort": "dissociative adsorption", "process": "epitaxy on AlN from the vapour, or its doping, pretreatment or contamination", "equation": "Ga(C₂H₅)₃(g) → Ga(C₂H₅)₂* + C₂H₅*", "surface": "AlN(10-10): the unreconstructed m-plane. It is clean. The site is two bonded surface atoms (Al and N), which are bare. In the equation, * marks a group on the surface.", "molecules": ["triethylgallium"], "series": [{"series": "dissociative adsorption, as the reaction changes (crystal: AlN; face: (10-10); cover of the other sites: none; at two bonded surface atoms (bare Al and bare N))", "what_changes": "the reaction", "here": "Ga(C₂H₅)₃(g) → Ga(C₂H₅)₂* + C₂H₅*"}, {"series": "dissociative adsorption, as the crystal changes (reaction: Ga(C₂H₅)₃(g) → Ga(C₂H₅)₂* + C₂H₅*; face: (10-10); cover of the other sites: none; site: two bonded surface atoms)", "what_changes": "the crystal", "here": "AlN, at two bonded surface atoms (bare Al and bare N)"}, {"series": "dissociative adsorption, as the face changes (reaction: Ga(C₂H₅)₃(g) → Ga(C₂H₅)₂* + C₂H₅*; crystal: AlN; cover of the other sites: none)", "what_changes": "the face", "here": "(10-10), at two bonded surface atoms (bare Al and bare N)"}, {"series": "dissociative adsorption, as the site changes (reaction: Ga(C₂H₅)₃(g) → Ga(C₂H₅)₂* + C₂H₅*; crystal: AlN; face: (10-10); cover of the other sites: none)", "what_changes": "the site", "here": "at two bonded surface atoms (bare Al and bare N)"}], "method": {"slab": "The slab has 6 atomic layers, and was built at the bulk's r²SCAN+rVV10 lattice constants. Its lowest two layers are held, as is the underside's ending of H. The top's reconstruction and cover were chosen, and weren't tested against others. For this record DFT relaxed all but the 48 held atoms of the slab's 112 (Al₄₈N₄₈H₁₆), in a periodic cell of 12.42 by 9.95 Å at 90° (1.23 nm²) that is 27.5 Å high.", "dft": "Plane-wave PAW DFT in our DFT code, with a cutoff of 510 eV (around which the plane waves fade out), a 2×2 mesh of k-points shifted from Γ by 0.5 and 0.5 of a step, Gaussian smearing of 0.02 eV and a dipole correction. Each gas is one molecule in a box, at the same cutoff. Structures were converged on r²SCAN+rVV10's own forces, to 0.03 eV/Å unless a doubt says otherwise, by our optimiser, in which a learned potential only chooses the next point. Each energy is then a single point with a search for lower electronic states, magnetic ones included. The values in HSE06-D3(BJ), rev-vdW-DF2, RPBE and ωB97M-V are such single points on r²SCAN+rVV10's structures, and not those methods' own minima or saddles. RPBE has no dispersion term, so can put a state that dispersion binds, as it does a large adsorbed molecule, far too high.", "search": "Paths were searched with the potential PET-MAD (PET-MAD-S 1.6, learned from r²SCAN without spin), with D3(BJ) added. From 2 choices of reacting atoms it relaxed 80 poses with the bonds half made, tried to climb from 16 of them to saddles, and drove the bonds from 10 other starts, and found 7 paths, repeats included. The choices were of these sorts: Ga(C₂H₅)₂ goes to the Al atom and C₂H₅ to the N atom; Ga(C₂H₅)₂ goes to the N atom and C₂H₅ to the Al atom. One of the lowest paths was then tried in DFT. A lower path, or another reaction altogether, may exist. Any barrier between the gas and the path's start wasn't searched for in DFT."}, "known_errors": ["This sort of step missed our check against measurements. Against 3 measured activation energies of hydrides' and HCl's sticking on Si(001) and Ge(001), with zero-point terms added and the lowest of our mechanisms for each, r²SCAN+rVV10 was off by 0.33 eV on average (98% of their mean size), and too low in each. On the same structures the error was 0.26 eV (77%) in HSE06-D3(BJ), 0.21 eV (62%) in rev-vdW-DF2, 0.19 eV (57%) in RPBE. An apparent activation energy of sticking is only a rough measure of the saddle's energy from the gas.", "In 94 random steps of this kind, a second search with two to four times the tries found a path more than 0.1 eV lower, or one with no barrier, in 6, where barriers averaged 1.0 eV. Six slower ones hadn't ended, and neither search can find a mechanism that wasn't among its routes.", "On our structures, mostly of non-metals, VASP's single points repeated 133 of r²SCAN+rVV10's barriers to 0.008 eV on average (1% of their mean size), and 159 reaction energies to 0.012 eV (1%). A finer k-mesh moved such values by under 0.01 eV on average (under 1%), and by 0.17 eV at most.", "Energies are electronic ones, extrapolated to no smearing, with no zero-point, thermal or entropy terms and no spin–orbit coupling. They hold for this slab and coverage, and the slab's size wasn't varied for this case."], "reacting_bonds": {"site_and_mechanism": "Ga(C₂H₅)₂ goes to the N atom and C₂H₅ to the Al atom", "bonds_to_form": ["Ga113–N6", "C114–Al2"], "bonds_to_break": ["Ga113–C114"]}, "outcome": "No barrier was found along this path. DFT followed it downhill to the reacted state. It starts 0.60 eV below the reactants apart, with the gas's nearest atom 3.1 Å from one of the surface's. The gas can also stay whole, as the adsorbed complex, and the barrier from that is unknown.", "values": [{"quantity": "barrier from the path's start to its end", "definition": "No saddle was found, in r²SCAN+rVV10. The other methods didn't test that.", "eV": {"r²SCAN+rVV10": 0.0}}, {"quantity": "adsorption energy", "definition": "The energy of the adsorbed complex less that of the reactants apart. It's negative where the gas binds, before it reacts. Only places near the reacting sites were searched.", "eV": {"r²SCAN+rVV10": -2.64, "HSE06-D3(BJ)": -2.91, "rev-vdW-DF2": -2.22, "RPBE": -0.52, "ωB97M-V": -2.72}, "agreement": "The slab's 4 methods with dispersion agree on the sign, and span 0.69 eV, or 26% of r²SCAN+rVV10's value. RPBE, without dispersion, has the same sign as r²SCAN+rVV10."}, {"quantity": "reaction energy", "definition": "The energy of the path's end less that of the reactants apart. It's negative where the step releases energy. The product is the minimum in which this path ends, and may not be the lowest.", "eV": {"r²SCAN+rVV10": -2.9, "HSE06-D3(BJ)": -3.2, "rev-vdW-DF2": -2.58, "RPBE": -1.04, "ωB97M-V": -3.0}, "agreement": "The slab's 4 methods with dispersion agree on the sign, and span 0.62 eV, or 21% of r²SCAN+rVV10's value. RPBE, without dispersion, has the same sign as r²SCAN+rVV10."}, {"quantity": "reaction energy to the lowest product found", "definition": "The same equation's energy, to the lowest product of a separate search over sites and conformers, which a learned potential proposed and DFT relaxed. No path to that product was calculated. This case's series take this value. Its route or site, before it relaxed: Ga(C₂H₅)₂ goes to the N atom and C₂H₅ to the Al atom. In it Al2 is bonded to N22, N23, N6 and C114; N6 is bonded to Al27, Al26, Ga113 and Al2; Ga113 is bonded to N6, C128 and C121; C114 is bonded to H119, H120, C115 and Al2. It's the lower of the two in r²SCAN+rVV10, but in RPBE the product of the plain reaction energy lies lower.", "eV": {"r²SCAN+rVV10": -3.0, "HSE06-D3(BJ)": -3.32, "rev-vdW-DF2": -2.65, "RPBE": -0.94, "ωB97M-V": -3.11}, "agreement": "The slab's 4 methods with dispersion agree on the sign, and span 0.67 eV, or 22% of r²SCAN+rVV10's value. RPBE, without dispersion, has the same sign as r²SCAN+rVV10."}], "states": {"about": "All of these are r²SCAN+rVV10's, unless a key names another method. An atom's number is its place in the cell, and a bonded neighbour is any atom within about 1.3 times the sum of the covalent radii, which at a saddle can be a mere contact. Energies count from the surface before the step, with any arriving gas far away. A slab's gap and edges are those of the whole thin slab at its k-points, surface states and underside included, so they aren't the material's own. Those points omit Γ, so they can overstate even the slab's gap, and serve only to compare states. Where a molecule has no bound empty level, its LUMO is a state of its box. The dipole is the whole cell's, and is positive where its positive end is on top.", "in_order": [{"state": "the surface before the step", "is": "a minimum", "bonded_neighbours_Å": {"Al2": "N6 1.76, N22 1.84, N23 1.84", "N6": "Al2 1.76, Al26 1.83, Al27 1.83"}, "bader_charges_e": {"Al2": 2.43, "N6": -2.42}, "gap_eV": {"r²SCAN+rVV10": 3.45, "HSE06-D3(BJ)": 4.18}, "band_edges_from_the_vacuum_eV": {"r²SCAN+rVV10": {"highest_filled": -5.82, "lowest_empty": -2.37}, "HSE06-D3(BJ)": {"highest_filled": -6.3, "lowest_empty": -2.12}}, "dipole_e_Å": 0.98}, {"state": "the arriving gas", "is": "a molecule of GaC₆H₁₅", "lengths_Å": {"Ga113–C114": 1.97}, "bonded_neighbours_Å": {"Ga113": "C121 1.97, C114 1.97, C128 1.97", "C114": "H119 1.09, H120 1.10, C115 1.53, Ga113 1.97"}, "bader_charges_e": {"Ga113": 1.27, "C114": -0.36}, "homo_lumo_gap_eV": {"r²SCAN+rVV10": 4.66, "HSE06-D3(BJ)": 5.38}}, {"state": "the adsorbed complex", "is": "a minimum off the path, the lowest that was found with the gas whole, which may lie at another site", "energy_eV": -2.64, "lengths_Å": {"Ga113–C114": 2.15, "Ga113–N6": 1.99, "C114–Al10": 2.33}, "bonded_neighbours_Å": {"N6": "Al2 1.83, Al26 1.88, Al27 1.90, Ga113 1.99", "Al10": "N14 1.80, N31 1.88, N30 1.90, H120 1.99, C114 2.33", "Ga113": "N6 1.99, C121 2.00, C128 2.00, C114 2.15", "C114": "H119 1.10, H120 1.11, C115 1.54, Ga113 2.15, Al10 2.33"}, "bader_charges_e": {"N6": -2.3, "Al10": 2.47, "Ga113": 1.38, "C114": -0.6, "sum over the atoms from the gas": -0.28}, "gap_eV": {"r²SCAN+rVV10": 3.22, "HSE06-D3(BJ)": 3.98}, "dipole_e_Å": 1.32, "other_bonds_since_the_reactants": "Al9–C129, Al9–H132, Al10–C114 and Al10–H120 formed"}, {"state": "the path's start", "is": "no minimum, but the point from which DFT's free relaxation began, as the potential's search placed it", "energy_eV": -0.6, "lengths_Å": {"Ga113–N6": 3.46, "C114–Al2": 3.55, "Ga113–C114": 1.99}}, {"state": "the path's end", "is": "a minimum", "energy_eV": -2.9, "lengths_Å": {"Ga113–N6": 1.91, "C114–Al2": 2.02, "Ga113–C114": 2.79}, "bonded_neighbours_Å": {"Al2": "N22 1.89, N23 1.90, N6 1.91, C114 2.02", "N6": "Al27 1.87, Al26 1.88, Al2 1.91, Ga113 1.91", "Ga113": "N6 1.91, C121 1.98, C128 1.99", "C114": "H119 1.10, H120 1.11, C115 1.54, Al2 2.02"}, "bader_charges_e": {"Al2": 2.47, "N6": -2.27, "Ga113": 1.36, "C114": -0.65, "sum over the atoms from the gas": -0.29}, "gap_eV": {"r²SCAN+rVV10": 3.3, "HSE06-D3(BJ)": 4.07}, "dipole_e_Å": 1.24}]}, "structures": {"about": "Positions in Å of the reacting groups and the atoms that hold them, with the vacuum along +z. The slab is periodic in its plane, so two bonded atoms may be printed a cell apart. The minima and saddles are r²SCAN+rVV10's.", "the path's start": "Al2 4.66 2.57 13.58; N6 4.65 4.33 13.79; N22 3.11 1.85 12.89; N23 6.20 1.85 12.89; Al26 3.11 4.92 12.98; Al27 6.20 4.92 12.98; Ga113 4.52 4.01 17.23; C114 4.97 2.08 17.08; C115 5.04 1.46 18.48; H116 5.33 0.41 18.44; H117 5.78 1.97 19.11; H118 4.08 1.52 19.00; H119 4.24 1.52 16.48; H120 5.95 1.95 16.59; C121 2.66 4.56 17.64; C122 2.31 4.16 19.08; H123 1.33 4.53 19.38; H124 2.30 3.08 19.21; H125 3.03 4.56 19.81; H126 2.57 5.65 17.53; H127 1.95 4.12 16.94; C128 5.99 5.27 17.63; C129 5.54 6.60 18.25; H130 6.39 7.25 18.50; H131 4.88 7.16 17.58; H132 4.98 6.44 19.17; H133 6.68 4.75 18.31; H134 6.56 5.43 16.71", "the path's end": "Al2 4.64 2.47 13.84; N6 4.67 4.38 13.76; N22 3.12 1.88 12.88; N23 6.18 1.88 12.90; Al26 3.08 4.92 12.91; Al27 6.24 4.92 12.89; Ga113 4.75 4.85 15.62; C114 4.40 2.08 15.81; C115 2.92 1.81 16.14; H116 2.73 1.62 17.20; H117 2.28 2.68 15.88; H118 2.55 0.93 15.60; H119 4.98 1.19 16.04; H120 4.79 2.81 16.55; C121 3.10 5.55 16.45; C122 3.03 5.33 17.97; H123 2.13 5.77 18.40; H124 3.02 4.26 18.21; H125 3.89 5.76 18.48; H126 3.09 6.63 16.24; H127 2.23 5.13 15.94; C128 6.45 5.23 16.57; C129 7.24 6.46 16.11; H130 8.02 6.76 16.81; H131 7.76 6.15 15.18; H132 6.61 7.35 15.95; H133 6.17 5.36 17.62; H134 7.11 4.36 16.51"}, "run_times": ["relaxations with the learned potential PET-MAD and D3(BJ) (112 atoms): 51 s on 8 vCPUs (AMD EPYC).", "search for the step's paths with the learned potential PET-MAD and D3(BJ) (134 atoms): 4,157 s on 16 vCPUs (AMD EPYC).", "r²SCAN+rVV10 relaxation in our DFT code, with the learned potential PET-MAD choosing the steps, 7 runs (112 to 134 atoms): 47 to 390 s each on 16 vCPUs (AMD EPYC, Intel Xeon).", "r²SCAN+rVV10 single point in our DFT code, with a search for lower electronic states, 9 runs (112 to 134 atoms): 91 to 187 s each on 16 vCPUs (AMD EPYC, Intel Xeon).", "r²SCAN+rVV10 relaxation of a molecule in our DFT code, with the learned potential PET-MAD choosing the steps (22 atoms): 70 s on 8 vCPUs (AMD EPYC).", "r²SCAN+rVV10 single point of a molecule in our DFT code, with a search for lower electronic states (22 atoms): 33 s on 8 vCPUs (AMD EPYC).", "r²SCAN+rVV10 search for saddles and their ends in our DFT code, with the learned potential PET-MAD choosing the steps (134 atoms): 483 s on 16 vCPUs (Intel Xeon).", "search for the lowest product with the learned potential PET-MAD and D3(BJ) (134 atoms): 500 s on 16 vCPUs (Intel Xeon).", "rev-vdW-DF2 single point in our DFT code, with a search for lower electronic states, 2 runs (112 to 134 atoms): 76 to 205 s each on 16 vCPUs (AMD EPYC, Intel Xeon).", "RPBE single point in our DFT code, with a search for lower electronic states, 2 runs (112 to 134 atoms): 65 to 71 s each on 16 vCPUs (AMD EPYC, Intel Xeon).", "HSE06-D3(BJ) single point in our DFT code, with a search for lower electronic states, 2 runs (112 to 134 atoms): 17 to 23 s each on one H100.", "ωB97M-V single point in our DFT code, with a search for lower electronic states, 2 runs (112 to 134 atoms): 48 to 60 s each on one H100.", "rev-vdW-DF2 single point of a molecule in our DFT code, with a search for lower electronic states (22 atoms): 21 s on 8 vCPUs (AMD EPYC).", "RPBE single point of a molecule in our DFT code, with a search for lower electronic states (22 atoms): 14 s on 8 vCPUs (AMD EPYC).", "HSE06-D3(BJ) single point of a molecule in our DFT code, with a search for lower electronic states (22 atoms): 16 s on one H200.", "ωB97M-V single point of a molecule in our DFT code, with a search for lower electronic states (22 atoms): 17 s on one H200.", "rev-vdW-DF2 single points on 2 structures in our DFT code, with a search for lower electronic states (134 atoms): 307 s on 16 vCPUs (Intel Xeon).", "RPBE single points on 2 structures in our DFT code, with a search for lower electronic states (134 atoms): 179 s on 16 vCPUs (AMD EPYC).", "HSE06-D3(BJ) single points on 2 structures in our DFT code, with a search for lower electronic states (134 atoms): 37 s on one H100.", "ωB97M-V single points on 2 structures in our DFT code, with a search for lower electronic states (134 atoms): 108 s on one H100.", "r²SCAN+rVV10 force constants by finite differences in our DFT code, 3 runs (112 to 134 atoms): 476 to 2,097 s each on 16 vCPUs (AMD EPYC, Intel Xeon 6975P-C).", "r²SCAN+rVV10 force constants by finite differences in our DFT code (22 atoms): 732 s on 8 vCPUs (AMD EPYC)."]}